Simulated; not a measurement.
{"formula": "EuAuSn", "space_group": "Imm2", "property": "relaxed structure and formation energy", "method": {"name": "r²SCAN", "program": "our DFT code", "known_error": "On alloys and other crystals with few anions or none in our tests, it missed measured formation enthalpies by 0.05 eV per atom and volumes by 1.5% on average. Its competing phases and elements may have used any of our builds. Put on one zero, their energies agreed within 0.13 meV per atom in nine of ten, but about one magnetic run in fifty ended in another state."}, "notes": ["A learned potential took the relaxation's first steps, and DFT finished it. No distortion of lower symmetry was looked for, except any that an order of spins or orbitals brings, so the crystal may be unstable against one.", "The values with spin–orbit coupling rest on a further run, with no atom moved and the spins started along c. All the others leave it out. In our tests on six compounds, our DFT code and VASP differed by 0.01 eV per atom on average in the coupling's effect on the formation energy.", "The hull is built from a list of measured and predicted phases of these elements, in the same method. Most of those were relaxed by a learned potential and then loosely by DFT, which in a few left the potential's cell as it was.", "In our tests the cohesive energies of 22 transition metals missed by 0.4 eV per atom on average, and a compound carries its elements' errors in proportion.", "The states at the Fermi level are averaged over about 0.1 eV.", "A label such as Eu1 counts that element's sites, in the structure's order.", "So a metal's formation energy can be about 0.1 eV too high for each Sn atom, as our fit to measured intermetallics also finds, with a wide scatter. That changes its energy above the hull only where elemental Sn is a competing phase.", "r²SCAN can choose the wrong magnetic order in a metal."], "caution": "Some of these results are doubtful; see the notes after them.", "structure": {"cell": {"a": 4.807, "b": 38.324, "c": 8.234}, "sites": [["Eu", "2a", 0, 0, 0], ["Eu", "2b", 0, 0.5, 0.0838], ["Eu", "4d", 0, 0.0986, 0.0744], ["Eu", "4d", 0, 0.1999, 0.0038], ["Eu", "4d", 0, 0.3004, 0.0806], ["Eu", "4d", 0, 0.3989, 0.0092], ["Au", "4d", 0, 0.0448, 0.375], ["Au", "4d", 0, 0.1406, 0.7083], ["Au", "4d", 0, 0.2559, 0.7079], ["Au", "4d", 0, 0.3448, 0.7089], ["Au", "4d", 0, 0.4402, 0.3767], ["Sn", "4d", 0, 0.0593, 0.7043], ["Sn", "4d", 0, 0.1601, 0.3777], ["Sn", "4d", 0, 0.2397, 0.3767], ["Sn", "4d", 0, 0.3591, 0.3799], ["Sn", "4d", 0, 0.4605, 0.7066]], "relaxed_in": "r²SCAN", "before_relaxation": {"source": "a measured one from the Crystallography Open Database", "space_group": "Imm2", "cell": {"a": 4.791, "b": 38.336, "c": 8.201}, "sites": [["Eu", "2a", 0, 0, 0], ["Eu", "2b", 0, 0.5, 0.0847], ["Eu", "4d", 0, 0.0987, 0.0793], ["Eu", "4d", 0, 0.2, 0.0006], ["Eu", "4d", 0, 0.3004, 0.0809], ["Eu", "4d", 0, 0.3991, 0.0034], ["Au", "4d", 0, 0.0437, 0.3767], ["Au", "4d", 0, 0.1406, 0.7065], ["Au", "4d", 0, 0.2567, 0.705], ["Au", "4d", 0, 0.3439, 0.7056], ["Au", "4d", 0, 0.4396, 0.3762], ["Sn", "4d", 0, 0.0598, 0.7055], ["Sn", "4d", 0, 0.1607, 0.3759], ["Sn", "4d", 0, 0.239, 0.3748], ["Sn", "4d", 0, 0.3603, 0.3776], ["Sn", "4d", 0, 0.4609, 0.7064]]}}, "values": {"formation_energy_eV_per_atom": -0.842, "energy_above_hull_meV_per_atom": 0, "cohesive_energy_eV_per_atom": 3.8, "band_gap_eV": 0.0, "states_at_fermi_level_per_eV_per_atom": 0.5, "unenhanced_sommerfeld_coefficient_mJ_per_K2_per_mol_of_atoms": 1.18, "density_g_per_cm3": 10.24, "volume_Å3_per_atom": 25.28, "magnetic_order": "antiferromagnetic", "kind_of_order_is_decided_in_this_method": false, "net_moment_μB_per_formula_unit": 0.0, "formation_energy_with_spin_orbit_eV_per_atom": -0.856, "band_gap_with_spin_orbit_eV": 0.0, "states_at_fermi_level_with_spin_orbit_per_eV_per_atom": 0.91, "dimensions_of_bonding": 3, "is_polar": true, "nearest_neighbours_Å": {"Au–Sn": 2.76, "Eu–Au": 3.22, "Eu–Sn": 3.3}, "neighbours": {"Eu1 and Eu5": "6 Sn at 3.30 to 3.37 Å, 6 Au at 3.39 to 3.53 Å and 2 Eu at 3.82 to 3.90 Å", "Eu2": "6 Au (2 at 3.33 and 4 at 3.42 Å), 6 Sn (4 at 3.45 and 2 at 3.46 Å) and 2 Eu at 3.92 Å", "Eu3, Eu4 and Eu6": "6 Au at 3.22 to 3.42 Å, 6 Sn at 3.30 to 3.50 Å and 2 Eu at 3.82 to 3.93 Å", "Au1, Au3 and Au4": "3 Sn at 2.76 to 2.80 Å, 6 Eu at 3.22 to 3.53 Å and 1 Au at 3.41 to 3.43 Å", "Au2 and Au5": "4 Sn at 2.79 to 3.11 Å and 6 Eu at 3.26 to 3.47 Å", "Sn1 and Sn4": "4 Au at 2.76 to 3.11 Å and 6 Eu at 3.30 to 3.46 Å", "Sn2, Sn3 and Sn5": "3 Au at 2.78 to 2.82 Å, 1 Sn at 3.03 to 3.05 Å and 6 Eu at 3.30 to 3.50 Å"}, "lowest_mixture_of_other_formulas": [{"formula": "Eu2Au3Sn2", "space_group": "R-3m", "share_of_atoms": 0.778, "formation_energy_eV_per_atom": -0.729, "structure_is_by_analogy": true}, {"formula": "EuSn", "space_group": "Cmcm", "share_of_atoms": 0.222, "formation_energy_eV_per_atom": -0.806, "structure_is_from": "the Materials Project"}], "energy_above_that_mixture_meV_per_atom": -95}, "measured": ["Measured at an unlisted temperature: a = 4.791 Å, b = 38.336 Å and c = 8.201 Å (Pöttgen et al., Chemistry - A European Journal, 1997; COD 1510132). The relaxed volume is 0.7% larger. In the measured cell, the relaxed fractional coordinates put every atom within 0.05 Å of its measured place.", "Measured: volume 25.10 Å³/atom (diffraction)."], "notes_on_the_results": {"notes": ["The formation energy is relative to distorted bcc Eu (antiferromagnetic in r²SCAN), fcc Au and grey Sn.", "Another structure of this formula, in space group Imm2 too, lies 4 meV per atom above the crystal, which counts as a tie, and has nearly the same volume.", "The relaxed crystal is itself among the listed phases, and the Materials Project or the COD lists a sample in its space group.", "The magnetic order is undecided, since the lowest states are too close to rank with confidence.", "Spin–orbit coupling's change in the states at the Fermi level is so large that it may come from a sharp peak in the density of states, and is then unreliable."]}, "run_times": {"relaxation_and_ground_state": ["The learned potential PET-OMat, first guess at the structure, which DFT may not use (30 atoms): 11 s on 4 vCPUs (AMD EPYC).", "Our DFT code, r²SCAN single point (30 atoms, 15 k-points, spin-polarised): 71 s on 4 vCPUs (Intel Xeon).", "Our DFT code, r²SCAN single point, 75 runs (spin-polarised): from 31 s (30 atoms, 64 k-points, light settings) to 7.8 min (60 atoms, 60 k-points) on 16 vCPUs, summing to 2.6 h.", "Our DFT code, r²SCAN relaxation (30 atoms, 64 k-points, spin-polarised, 6 steps): 2.9 min on 16 vCPUs (Intel Xeon).", "Our DFT code, r²SCAN single point with band energies (60 atoms, 60 k-points, bands at 98 k-points, spin-polarised): 36 min on 16 vCPUs (Intel Xeon).", "Our DFT code, r²SCAN single point with density of states (60 atoms, 12 k-points, 96-point k-mesh for the density of states, spin-polarised): 9.8 min on 16 vCPUs (Intel Xeon).", "Our DFT code, r²SCAN+SOC single point with density of states (60 atoms, 12 k-points, 96-point k-mesh for the density of states): 42 min on 16 vCPUs (Intel Xeon).", "Together these used 67 vCPU-hours."]}}